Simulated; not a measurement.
{"formula": "ScCu", "space_group": "Pm-3m", "property": "relaxed structure and ground state", "method": {"name": "PBEsol", "program": "dft", "in_general": "The crystal is relaxed with density functional theory in a plane-wave PAW code, using PBEsol, a GGA functional, with spin. DFT starts from a learned potential's guess (PET-MAD or PET-OMat) where that lies near the starting structure, and from the starting structure too where the guess goes far. A few collinear magnetic orders are tried wherever a moment survives, and the relaxation keeps the starting symmetry unless such an order lowers it. All this is at 0 K, for perfectly ordered crystals, without zero-point energy, spin–orbit coupling, a Hubbard U or long-range dispersion forces."}, "values": {"volume_Å3_per_atom": 16.52, "density_g_per_cm3": 5.45, "formation_energy_eV_per_atom": -0.271, "band_gap_eV": 0.0, "magnetic_order": "none"}, "structure": {"cell": {"a": 3.209}, "sites": [["Sc", "1a", 0, 0, 0], ["Cu", "1b", 0.5, 0.5, 0.5]], "relaxed_in": "PBEsol", "starting_structure": "a measured one from the Crystallography Open Database", "before_relaxation": {"space_group": "Pm-3m", "cell": {"a": 3.256}, "sites": [["Sc", "1a", 0, 0, 0], ["Cu", "1b", 0.5, 0.5, 0.5]]}}, "measured": ["Measured at an unlisted temperature: a = 3.256 Å (Transactions of the Metallurgical Society of AIME 224, 1082, 1962; COD 1523972). The relaxed volume is 4.3% smaller."], "notes_on_the_results": {"notes": ["Relaxed ScCu: space group Pm-3m, 2 atoms in the primitive cell, 16.52 Å³ per atom, 5.45 g/cm³", "Neighbours: Sc has 8 Cu at 2.78 Å and 6 Sc at 3.21 Å. Cu has 8 Sc at 2.78 Å and 6 Cu at 3.21 Å.", "Formation energy: −0.271 eV per atom, from hcp Sc (space group P6_3/mmc) and fcc Cu (space group Fm-3m).", "Magnetism: no moments. No lower state came from starting with parallel or opposed spins.", "Band gap (PBEsol): none, so it is a metal. The density of states at the Fermi level, averaged over about 0.1 eV, is 0.63 per eV per atom."]}, "run_times": {"this_calculation": ["PBEsol single point, 9 runs: from 4 s (2 atoms, 256 k-points, spin-polarised) to 7 s (4 atoms, 1,024 k-points, spin-polarised, light settings) on 4 vCPUs (Intel Xeon), summing to 42 s.", "PBEsol relaxation, 2 runs (2 atoms): 7 s (2,916 k-points, 5 steps) and 8 s (6,912 k-points, 4 steps) on 4 vCPUs (Intel Xeon).", "PBEsol single point with band energies (2 atoms, 1,372 k-points, bands at 231 k-points): 4 s on 4 vCPUs (Intel Xeon).", "Together these used 4.1 vCPU-minutes."]}}